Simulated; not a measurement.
{"material": "amorphous B₀.₆Si₀.₄O₁.₇ on monolayer MoS₂", "family": "amorphous insulators on monolayer channels", "design": {"channel": "MoS2", "host": "B", "guest": "Si", "share": 0.4, "nitrogen": 0}, "what": "one periodic stack of amorphous B₀.₆Si₀.₄O₁.₇ and monolayer MoS₂, with two interfaces", "formula": "Mo12B30H8O89S24Si20", "method": "A stack is periodic, with one perfect trigonal prismatic sheet of 12 formula units between the two faces of a film of the insulator. The film was melted and quenched alone by the learned potential PET-MAD, with every mass set to 25 u, and four hydrogens on each face, which extra anions balance (two H₂O in an oxide). Restraints kept it within 21 Å, the anions apart, and each hydrogen on an anion near its face. That potential, with D3's dispersion, laid the sheet on the film and set the stack's height. Then r²SCAN+rVV10 relaxed its atoms for up to about eight steps at Γ, and r²SCAN at one other k-point lined up the sheet and the film's middle by the potentials at their atoms. The insulator's edges are medians over 6 cells of the glass alone, which PET-MAD quenched and r²SCAN relaxed. They are from PBE0 with 1/ε∞ of exact exchange, in one snapshot of PET-MAD's zero-point and 300 K vibrations. The sheet is cut from the 2H crystal, as r²SCAN+rVV10 relaxes that. Its edges are the free sheet's in HSE06, each moved as spin–orbit coupling moves r²SCAN's. The code is our DFT code, but for the crystal, the spin–orbit shifts and the glass's ε∞, which are VASP's. VASP is version 6.6.1, in our patched build r9 for the channel, and its unpatched build for the permittivity. Stacks and cells of the glass are tested by their structures, with limits of our own, and those that fail are left out of the means. A stack fails if its film flew apart in the melt, if its film is polarised, if it holds a molecule of N₂, or if it partly crystallised. A cell of the glass fails for either of the last two reasons, and also counts as partly crystallised if neighbouring cations' bond-order vectors q₆ overlap by over 0.5 on average. One with a bond between two anions is also run in r²SCAN on 2×2×2 k-points, and fails unless it has a gap of at least 0.5 eV there. Any that fail several tests are counted under only one. The method's own check against measurements was made without these tests. A film counts as polarised if its ions' formal charges, such as −2 for O, add up to a dipole of over 15 e Å, or if its potential varies by over 1 eV with depth. That potential is r²SCAN's at the atoms, less the bulk glass's, averaged over each of six layers 3 Å deep, and without the part that the two surfaces share in the median of this design's films.", "check_against_measurements": {"summary": "This method failed its check, against 20 barriers for holes by photoemission on MoS₂ and WS₂ of one or more layers. A change of insulator was 1.31 eV off (root mean square), where 0.5 was allowed and predicting no change gives 1.28. The values were 1.0 eV off, and the worst, one each of TiO₂ and ZnO, 2.5 eV. Three changes of channel on silica were 0.95 eV off, against 0.57. Six conduction edges by internal photoemission were from 0.4 eV too low to 1.4 eV too high. These figures are from before hydrogen was tethered to the anions in the melt. The channel's gap, which the barrier for electrons subtracts, is unchecked, as are the density, the permittivity and the bonds.", "properties": {}}, "caveats": ["A stack has a gap if r²SCAN gives it over 0.3 eV at its one k-point. The others are averaged in, and the mean is unsound if they are the majority.", "By our own rule, a cell is partly crystallised if its cations' strongest Bragg peak is over half a perfect crystal's. Glassy ones have 0.15 to 0.4 of it, and some lie between.", "The hybrid's gaps of these glasses can miss those of real films by about 2 eV either way. Silica's is 9.9 eV against a measured 8.9 (Afanas'ev and Stesmans, 2000).", "The quick quench leaves defects in some films, such as molecules of water, or silicon with under four anions."], "caution": "Some of these results are doubtful; see the notes after them.", "this_stack": {"electron_barrier_ev": 3.782, "hole_barrier_ev": 4.619, "r2scan_gap_at_one_k_point_ev": 2.133}, "mean_of_all_stacks": {"electron_barrier_ev": 3.651, "hole_barrier_ev": 4.749, "percent_with_a_gap": 100.0}, "stacks_in_the_mean": "10 of 16", "partly_crystallised": false, "strongest_bragg_peak_of_the_cations": 0.234, "closest_pair_across_without_hydrogen": {"atoms": "S–O", "angstrom": 3.12}, "hydrogens_on_no_anion": 0, "oxygens_with_two_or_more_hydrogens": 0, "silicons_with_under_four_anions": 0, "quench_ps": 13.8, "structure_from_learned_potential": {"lattice_angstrom": [[11.0, 0.0, 0.0], [-5.5, 9.526, 0.0], [0.0, 0.0, 28.871]], "sites_fractional": [["Mo", 0.1568, 0.6641, 0.0552], ["S", 0.8231, 0.3306, 0.0016], ["S", 0.8236, 0.3311, 0.1089], ["Mo", 0.3235, 0.9973, 0.0556], ["S", 0.9902, 0.6646, 0.0016], ["S", 0.99, 0.6633, 0.1092], ["Mo", 0.1556, 0.1631, 0.055], ["S", 0.8235, 0.8312, 0.0024], ["S", 0.8229, 0.8306, 0.1097], ["Mo", 0.3223, 0.4976, 0.0546], ["S", 0.9891, 0.163, 0.0017], ["S", 0.9905, 0.1652, 0.1093], ["Mo", 0.49, 0.8312, 0.0555], ["S", 0.1559, 0.4976, 0.001], ["S", 0.1559, 0.4975, 0.1086], ["Mo", 0.4897, 0.3301, 0.0548], ["S", 0.1569, 0.9966, 0.0018], ["S", 0.1572, 0.9983, 0.1094], ["Mo", 0.6563, 0.6639, 0.0554], ["S", 0.3224, 0.33, 0.0009], ["S", 0.322, 0.3306, 0.1078], ["Mo", 0.8231, 0.9979, 0.0559], ["S", 0.4905, 0.6652, 0.0014], ["S", 0.4893, 0.6641, 0.1089], ["Mo", 0.6565, 0.1638, 0.0554], ["S", 0.3239, 0.8313, 0.0016], ["S", 0.3231, 0.8305, 0.1093], ["Mo", 0.8234, 0.4971, 0.0551], ["S", 0.4897, 0.1628, 0.0015], ["S", 0.4901, 0.165, 0.1091], ["Mo", 0.9905, 0.8308, 0.0557], ["S", 0.657, 0.4981, 0.0013], ["S", 0.6563, 0.4969, 0.1089], ["Mo", 0.9897, 0.3305, 0.055], ["S", 0.6568, 0.9973, 0.002], ["S", 0.6562, 0.998, 0.1096], ["O", 0.4576, 0.0644, 0.2261], ["O", 0.0361, 0.1731, 0.3914], ["B", 0.2519, 0.1322, 0.854], ["O", 0.6333, 0.1384, 0.7496], ["B", 0.6714, 0.3719, 0.4655], ["O", 0.7702, 0.4927, 0.7663], ["B", 0.3179, 0.9297, 0.7758], ["B", 0.5674, 0.7864, 0.3349], ["O", 0.87, 0.2915, 0.3225], ["O", 0.3794, 0.4124, 0.3706], ["O", 0.2595, 0.6921, 0.7129], ["O", 0.3141, 0.1334, 0.4951], ["B", 0.3778, 0.3341, 0.7204], ["O", 0.1059, 0.6535, 0.5617], ["Si", 0.7811, 0.6434, 0.7542], ["O", 0.9875, 0.0217, 0.7], ["O", 0.5248, 0.2015, 0.5536], ["Si", 0.0118, 0.8286, 0.4435], ["Si", 0.9269, 0.3999, 0.4597], ["Si", 0.0336, 0.7438, 0.8092], ["O", 0.4628, 0.6833, 0.3615], ["O", 0.4822, 0.4689, 0.7135], ["O", 0.7232, 0.6546, 0.5442], ["O", 0.7836, 0.2658, 0.8842], ["O", 0.9661, 0.92, 0.9047], ["O", 0.2549, 0.1317, 0.3935], ["O", 0.5035, 0.478, 0.3004], ["Si", 0.8125, 0.1413, 0.869], ["B", 0.1897, 0.2023, 0.7787], ["B", 0.5153, 0.5844, 0.7408], ["B", 0.2758, 0.2322, 0.5007], ["O", 0.3186, 0.2447, 0.3106], ["O", 0.8683, 0.5654, 0.5248], ["O", 0.3144, 0.3126, 0.5398], ["Si", 0.4635, 0.5651, 0.3951], ["O", 0.077, 0.7981, 0.4891], ["Si", 0.9175, 0.2749, 0.5564], ["O", 0.8435, 0.7202, 0.4411], ["O", 0.1676, 0.1237, 0.8176], ["O", 0.3216, 0.2942, 0.7636], ["B", 0.3905, 0.2288, 0.6463], ["B", 0.5006, 0.0489, 0.7615], ["O", 0.9894, 0.3457, 0.4195], ["O", 0.2327, 0.8054, 0.3257], ["O", 0.6435, 0.4597, 0.4921], ["O", 0.0795, 0.8026, 0.3973], ["O", 0.4039, 0.3515, 0.2088], ["B", 0.7443, 0.5621, 0.5197], ["O", 0.8561, 0.1296, 0.7252], ["B", 0.8095, 0.0101, 0.5915], ["O", 0.9962, 0.5824, 0.8015], ["Si", 0.4615, 0.1381, 0.5027], ["B", 0.9727, 0.1154, 0.7269], ["O", 0.959, 0.1673, 0.89], ["Si", 0.6789, 0.9558, 0.4066], ["B", 0.4011, 0.5735, 0.624], ["O", 0.8992, 0.0432, 0.6282], ["O", 0.0552, 0.5526, 0.4745], ["O", 0.9098, 0.7618, 0.785], ["O", 0.4277, 0.6392, 0.7427], ["O", 0.0706, 0.2879, 0.5577], ["B", 0.3592, 0.6541, 0.7053], ["B", 0.3555, 0.9246, 0.3141], ["B", 0.8287, 0.3714, 0.3114], ["O", 0.7647, 0.6518, 0.2763], ["O", 0.4323, 0.9814, 0.4976], ["O", 0.5173, 0.628, 0.5969], ["O", 0.9626, 0.8675, 0.6396], ["O", 0.3778, 0.0245, 0.7388], ["O", 0.9065, 0.6096, 0.624], ["O", 0.8829, 0.3568, 0.7689], ["O", 0.4417, 0.9539, 0.7986], ["O", 0.3881, 0.5508, 0.4436], ["B", 0.0685, 0.9049, 0.8833], ["O", 0.2019, 0.0184, 0.8831], ["Si", 0.0103, 0.5562, 0.605], ["O", 0.7269, 0.8767, 0.5766], ["O", 0.8011, 0.1167, 0.5705], ["Si", 0.3866, 0.6354, 0.4889], ["O", 0.5243, 0.3164, 0.6272], ["B", 0.8812, 0.4761, 0.7794], ["O", 0.6273, 0.6088, 0.4034], ["O", 0.7946, 0.4151, 0.4424], ["O", 0.0755, 0.1955, 0.7576], ["O", 0.7974, 0.1213, 0.8139], ["O", 0.0365, 0.9843, 0.4462], ["B", 0.4442, 0.8923, 0.4682], ["B", 0.9403, 0.2112, 0.4053], ["O", 0.8152, 0.675, 0.6999], ["O", 0.8774, 0.2964, 0.5044], ["O", 0.378, 0.2482, 0.8614], ["O", 0.6444, 0.9193, 0.3518], ["O", 0.8015, 0.1157, 0.4113], ["O", 0.9607, 0.6791, 0.3187], ["O", 0.0375, 0.7793, 0.8639], ["B", 0.5207, 0.0027, 0.2494], ["O", 0.6835, 0.9879, 0.8895], ["O", 0.5715, 0.234, 0.463], ["O", 0.2851, 0.4492, 0.6116], ["O", 0.78, 0.4531, 0.2978], ["O", 0.6478, 0.0234, 0.2361], ["O", 0.9219, 0.3924, 0.5914], ["Si", 0.6274, 0.7209, 0.5575], ["Si", 0.134, 0.1375, 0.4237], ["B", 0.3994, 0.3785, 0.327], ["O", 0.1838, 0.8507, 0.7873], ["O", 0.3486, 0.7533, 0.474], ["Si", 0.2683, 0.1012, 0.3397], ["O", 0.4027, 0.6463, 0.662], ["O", 0.1191, 0.9643, 0.3241], ["B", 0.4183, 0.4816, 0.2092], ["B", 0.9476, 0.9758, 0.6555], ["O", 0.1974, 0.2474, 0.4669], ["B", 0.1544, 0.6733, 0.683], ["B", 0.4663, 0.2125, 0.5929], ["O", 0.2762, 0.5288, 0.5259], ["O", 0.5448, 0.9382, 0.4346], ["B", 0.6735, 0.8664, 0.8948], ["B", 0.8364, 0.5979, 0.2978], ["O", 0.5424, 0.72, 0.5116], ["O", 0.3854, 0.0537, 0.3312], ["Si", 0.0941, 0.8116, 0.3417], ["O", 0.3297, 0.2382, 0.6853], ["Si", 0.0338, 0.6487, 0.5124], ["O", 0.0827, 0.744, 0.691], ["O", 0.6387, 0.6475, 0.7647], ["O", 0.3053, 0.4984, 0.2011], ["O", 0.4464, 0.9127, 0.2852], ["B", 0.7321, 0.7277, 0.424], ["Si", 0.2365, 0.3953, 0.5589], ["O", 0.6035, 0.756, 0.2929], ["Si", 0.7937, 0.1883, 0.7645], ["O", 0.549, 0.595, 0.2195], ["O", 0.6722, 0.7552, 0.9005], ["O", 0.3335, 0.1234, 0.6125], ["O", 0.7281, 0.8494, 0.427], ["Si", 0.6045, 0.6193, 0.2724], ["Si", 0.9431, 0.7262, 0.6637], ["O", 0.12, 0.5812, 0.6469], ["H", 0.3295, 0.5954, 0.2009], ["H", 0.6846, 0.9814, 0.257], ["H", 0.308, 0.2773, 0.2056], ["H", 0.5152, 0.1297, 0.2026], ["H", 0.8172, 0.3071, 0.9142], ["H", 0.4246, 0.2403, 0.8885], ["H", 0.8721, 0.8379, 0.9028], ["H", 0.9722, 0.0871, 0.8953]]}, "structure_after_r2scan": {"lattice_angstrom": [[11.0, 0.0, 0.0], [-5.5, 9.526, 0.0], [0.0, 0.0, 28.871]], "sites_fractional": [["Mo", 0.1466, 0.6703, 0.0491], ["S", 0.8134, 0.3365, 0.9951], ["S", 0.8132, 0.3374, 0.1031], ["Mo", 0.3134, 0.0036, 0.0494], ["S", 0.9802, 0.6716, 0.995], ["S", 0.9797, 0.6696, 0.1033], ["Mo", 0.1466, 0.1699, 0.0495], ["S", 0.8132, 0.8377, 0.9961], ["S", 0.8126, 0.8364, 0.1038], ["Mo", 0.3132, 0.5037, 0.049], ["S", 0.9805, 0.1698, 0.9958], ["S", 0.9806, 0.1709, 0.1039], ["Mo", 0.4799, 0.8371, 0.0492], ["S", 0.1464, 0.5034, 0.995], ["S", 0.1472, 0.504, 0.1032], ["Mo", 0.4804, 0.3372, 0.0488], ["S", 0.1466, 0.0034, 0.9958], ["S", 0.1469, 0.0035, 0.1038], ["Mo", 0.6464, 0.6703, 0.0492], ["S", 0.3127, 0.3363, 0.9949], ["S", 0.3137, 0.3369, 0.1026], ["Mo", 0.8135, 0.0041, 0.05], ["S", 0.4802, 0.6707, 0.995], ["S", 0.4796, 0.6702, 0.1031], ["Mo", 0.6464, 0.1701, 0.0493], ["S", 0.3134, 0.8373, 0.9951], ["S", 0.3131, 0.8365, 0.1034], ["Mo", 0.8133, 0.5041, 0.0488], ["S", 0.4797, 0.1697, 0.995], ["S", 0.4802, 0.171, 0.1033], ["Mo", 0.9799, 0.837, 0.0497], ["S", 0.6467, 0.5044, 0.9947], ["S", 0.647, 0.5037, 0.1029], ["Mo", 0.9804, 0.3369, 0.0493], ["S", 0.6474, 0.0038, 0.9955], ["S", 0.6459, 0.0037, 0.1036], ["O", 0.5133, 0.1201, 0.2367], ["O", 0.0487, 0.1838, 0.3927], ["B", 0.2643, 0.1073, 0.8533], ["O", 0.6218, 0.135, 0.7435], ["B", 0.6798, 0.3744, 0.47], ["O", 0.7668, 0.4824, 0.7651], ["B", 0.3102, 0.9233, 0.7728], ["B", 0.5686, 0.796, 0.3393], ["O", 0.8486, 0.2887, 0.3305], ["O", 0.3853, 0.4214, 0.3732], ["O", 0.271, 0.7038, 0.7119], ["O", 0.325, 0.1409, 0.4966], ["B", 0.3587, 0.325, 0.7242], ["O", 0.1126, 0.6597, 0.5624], ["Si", 0.7788, 0.6338, 0.7542], ["O", 0.9835, 0.015, 0.7039], ["O", 0.5192, 0.1953, 0.5614], ["Si", 0.0222, 0.8368, 0.444], ["Si", 0.9353, 0.406, 0.461], ["Si", 0.0305, 0.7319, 0.809], ["O", 0.4649, 0.692, 0.3661], ["O", 0.4667, 0.4571, 0.7164], ["O", 0.7346, 0.6721, 0.5411], ["O", 0.6869, 0.1834, 0.8855], ["O", 0.9679, 0.9128, 0.9009], ["O", 0.2665, 0.1411, 0.3953], ["O", 0.4957, 0.4882, 0.3004], ["Si", 0.7428, 0.0809, 0.8673], ["B", 0.1773, 0.1889, 0.785], ["B", 0.5109, 0.578, 0.7417], ["B", 0.287, 0.24, 0.5022], ["O", 0.3179, 0.2541, 0.3124], ["O", 0.8745, 0.5733, 0.526], ["O", 0.3273, 0.3222, 0.541], ["Si", 0.4716, 0.5738, 0.3978], ["O", 0.0836, 0.8059, 0.4905], ["Si", 0.9292, 0.2798, 0.5576], ["O", 0.8546, 0.7271, 0.4395], ["O", 0.1697, 0.1145, 0.8236], ["O", 0.3031, 0.2886, 0.7673], ["B", 0.3714, 0.218, 0.6514], ["B", 0.49, 0.0458, 0.7566], ["O", 0.9979, 0.354, 0.4202], ["O", 0.244, 0.8189, 0.3252], ["O", 0.65, 0.4666, 0.4934], ["O", 0.0963, 0.8135, 0.399], ["O", 0.4847, 0.3785, 0.1999], ["B", 0.7519, 0.5727, 0.5197], ["O", 0.8478, 0.1194, 0.7272], ["B", 0.8203, 0.0169, 0.5947], ["O", 0.9934, 0.571, 0.8], ["Si", 0.4667, 0.1385, 0.5091], ["B", 0.9623, 0.1027, 0.7322], ["O", 0.8883, 0.1205, 0.8922], ["Si", 0.687, 0.9628, 0.4116], ["B", 0.4145, 0.5774, 0.6255], ["O", 0.9124, 0.0524, 0.6307], ["O", 0.0612, 0.5603, 0.4754], ["O", 0.9054, 0.75, 0.786], ["O", 0.4308, 0.6415, 0.7428], ["O", 0.0818, 0.2922, 0.5597], ["B", 0.3685, 0.6621, 0.705], ["B", 0.3664, 0.9398, 0.314], ["B", 0.8156, 0.3754, 0.3201], ["O", 0.7675, 0.6676, 0.2875], ["O", 0.4339, 0.9803, 0.5037], ["O", 0.5317, 0.6236, 0.5989], ["O", 0.9659, 0.8695, 0.6414], ["O", 0.3641, 0.0197, 0.7357], ["O", 0.9122, 0.6126, 0.6244], ["O", 0.8693, 0.3382, 0.774], ["O", 0.4369, 0.9501, 0.7937], ["O", 0.407, 0.5595, 0.4485], ["B", 0.0705, 0.8922, 0.8829], ["O", 0.2084, 0.9985, 0.8842], ["Si", 0.0179, 0.5614, 0.6055], ["O", 0.7323, 0.8812, 0.5829], ["O", 0.8131, 0.1214, 0.5715], ["Si", 0.3949, 0.6443, 0.4921], ["O", 0.5115, 0.2987, 0.6366], ["B", 0.8747, 0.4632, 0.78], ["O", 0.6372, 0.6185, 0.4023], ["O", 0.7999, 0.4175, 0.4448], ["O", 0.054, 0.1701, 0.7671], ["O", 0.7516, 0.0867, 0.8119], ["O", 0.0449, 0.9918, 0.4467], ["B", 0.4514, 0.8984, 0.4724], ["B", 0.9511, 0.2185, 0.4075], ["O", 0.8166, 0.6706, 0.7002], ["O", 0.8912, 0.3025, 0.5055], ["O", 0.4036, 0.201, 0.8512], ["O", 0.6474, 0.9275, 0.357], ["O", 0.8148, 0.1202, 0.4156], ["O", 0.9708, 0.6866, 0.3218], ["O", 0.0367, 0.7648, 0.8637], ["B", 0.5501, 0.0278, 0.2543], ["O", 0.6245, 0.9132, 0.8794], ["O", 0.587, 0.235, 0.4723], ["O", 0.2963, 0.4538, 0.6136], ["O", 0.7739, 0.4632, 0.3074], ["O", 0.6665, 0.026, 0.2399], ["O", 0.9315, 0.3975, 0.5919], ["Si", 0.6363, 0.7298, 0.5605], ["Si", 0.1445, 0.1459, 0.4251], ["B", 0.3989, 0.3881, 0.3286], ["O", 0.1785, 0.8415, 0.7862], ["O", 0.3547, 0.758, 0.474], ["Si", 0.2746, 0.1115, 0.3409], ["O", 0.4152, 0.6551, 0.6619], ["O", 0.1251, 0.973, 0.3264], ["B", 0.4623, 0.4882, 0.2065], ["B", 0.9521, 0.9777, 0.6585], ["O", 0.2072, 0.2542, 0.4686], ["B", 0.1626, 0.6807, 0.6829], ["B", 0.455, 0.2038, 0.5997], ["O", 0.2827, 0.5354, 0.5284], ["O", 0.5584, 0.9524, 0.4411], ["B", 0.6497, 0.8109, 0.8853], ["B", 0.8386, 0.6089, 0.3058], ["O", 0.5452, 0.7367, 0.5177], ["O", 0.3933, 0.0674, 0.3314], ["Si", 0.1055, 0.8215, 0.3432], ["O", 0.3057, 0.2286, 0.6889], ["Si", 0.0399, 0.6561, 0.5134], ["O", 0.0872, 0.747, 0.6915], ["O", 0.6361, 0.6374, 0.7644], ["O", 0.3327, 0.4727, 0.1992], ["O", 0.4587, 0.9288, 0.2857], ["B", 0.741, 0.7346, 0.4245], ["Si", 0.2472, 0.4017, 0.5607], ["O", 0.6013, 0.767, 0.2964], ["Si", 0.7742, 0.1723, 0.7645], ["O", 0.5736, 0.6148, 0.2221], ["O", 0.6838, 0.7217, 0.8919], ["O", 0.3152, 0.1209, 0.615], ["O", 0.7316, 0.8523, 0.4315], ["Si", 0.6089, 0.6331, 0.2765], ["Si", 0.9464, 0.7273, 0.6647], ["O", 0.1282, 0.5872, 0.6472], ["H", 0.3298, 0.5574, 0.205], ["H", 0.6802, 0.9582, 0.2569], ["H", 0.3989, 0.2925, 0.1934], ["H", 0.5806, 0.1879, 0.2156], ["H", 0.7273, 0.2329, 0.914], ["H", 0.4595, 0.1835, 0.873], ["H", 0.8741, 0.8292, 0.8989], ["H", 0.929, 0.0596, 0.8935]]}, "definitions": "The barrier for holes is the channel's valence edge less the insulator's, and that for electrons is the insulator's conduction edge less the channel's. By our own rule, the glass's valence edge passes over one filled level for every 20 anions, which in oxides usually puts it 0.2 to 0.7 eV under the highest, and with nitrogen can put it further. Its conduction edge passes over up to as many empty levels that are spread over fewer than ten atoms.", "notes_on_the_results": {"caveats": ["The barriers rest on the dipoles of the film's faces, which the potential and the assumed amount of hydrogen set, and the standard errors leave that out. The potential feels no long-range field, and nothing keeps a film unpolarised. So a stack's barriers are for the film's middle, between faces whose own can differ by up to 1 eV in the stacks that count. An insulator that is grown on a sheet may meet it quite differently, and its screening of the sheet's gap isn't included."]}, "run_times": ["r²SCAN and HSE06 on the channel in our DFT code, 2 runs (3 to 12 atoms): 8 to 30 s each on 16 vCPUs (AMD EPYC, Intel Xeon).", "melt, quench and vibrations of the glass with PET-MAD, 6 runs (127 atoms): 986 to 2,256 s each on 4 vCPUs (AMD EPYC, Intel Xeon).", "r²SCAN relaxation of the glass in our DFT code, 6 runs (127 atoms): 187 to 671 s each on 16 vCPUs (AMD EPYC).", "levels of the glass in our DFT code, once with HSE06 and twice with dielectric-dependent PBE0, 6 runs (127 atoms): 265 to 367 s each on 16 vCPUs (AMD EPYC, Intel Xeon).", "melt and quench of the film with PET-MAD, 16 runs (147 atoms): 2,147 to 4,354 s each on 4 vCPUs (AMD EPYC).", "relaxation of the sheet on the film with PET-MAD and D3, 16 runs (183 atoms): 515 to 844 s each on 4 vCPUs (AMD EPYC).", "r²SCAN+rVV10 relaxation of the stack in our DFT code, 16 runs (183 atoms): 61 to 147 s each on 16 vCPUs (AMD EPYC, Intel Xeon)."]}